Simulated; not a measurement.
{"formula": "ScMgAu2Si2", "space_group": "P-6m2", "property": "surface energy and work function", "of": {"face": "(0 0 0 1)", "termination": "half a plane of Mg, with Au at 1.50 Å beneath it as cut"}, "method": {"name": "r²SCAN on a slab", "program": "dft", "known_error": "In our r²SCAN tests, work functions were 0.2 eV too low on average and up to 0.7 (37 faces of 16 crystals), and five elements' mean surface energies within 21% of measurement; compounds' are untested."}, "notes": ["The surface stress is rough: in our test on one face of a metal, it went from 0.8 to 1.9 N/m with the mesh and the thickness.", "The cut leaves half of one plane on each side, and a face that ends in a whole plane can have very different values.", "The cut breaks 19.7 Mg–Au (2.84 Å), 19.7 Mg–Si (3.19 Å), 6.6 Au–Au (2.99 Å) and 6.6 Sc–Mg (3.45 Å) bonds per nm², for the two new faces together.", "The slab is bare and stoichiometric. A learned potential (PET-OMat) chose its cut and starting positions, from which r²SCAN relaxed it. A reconstruction may have been missed, and no other thickness was tried.", "The values leave out spin–orbit coupling."], "values": {"surface_energy_J_per_m2": 1.15, "work_function_eV": 3.4, "tensile_surface_stress_averaged_over_directions_N_per_m": -1.7, "outer_atoms_move_out_from_slab_middle_A": {"Mg": -0.38}}, "structure": {"cell": {"a": 4.189, "c": 6.906}, "sites": [["Sc", "1a", 0, 0, 0], ["Mg", "1b", 0, 0, 0.5], ["Au", "2h", "1/3", "2/3", 0.2832], ["Si", "2i", "2/3", "1/3", 0.1978]], "relaxed_in": "r²SCAN", "starting_structure": "a calculated one, made by putting other elements into a structure from the Materials Project or the Crystallography Open Database and relaxing it with the learned potential PET-OMat", "slab": {"atoms": 24, "thickness_A": 13.8, "surface_cell": {"a": 4.19, "b": 7.25, "gamma": 90.0}}}, "ground_state": {"method": "r²SCAN", "program": "dft", "energy_above_hull_meV_per_atom": 0, "magnetic_order": "none"}, "notes_on_the_results": {"notes": ["Another cut of this face gives 1.01 J/m², as the mean of its two sides."]}, "run_times": {"this_property": ["The learned potential PET-OMat, first guess at the structure, which DFT may not use (6 atoms): 8 s on 4 vCPUs (Intel Xeon).", "The learned potential PET-OMat, screening and relaxations of candidate slabs, 3 runs (at most 112 atoms): from 60 s (1 face) to 2.5 min (12 faces) on 16 vCPUs, summing to 4.5 min.", "r²SCAN relaxation in a fixed cell, 6 runs (cell with vacuum): from 14 s (12 atoms, 81 k-points, 5 steps) to 2.8 min (60 atoms, 25 k-points, 7 steps) on 16 vCPUs, summing to 6.7 min.", "r²SCAN single point, 4 runs: from 12 s (6 atoms, 1,690 k-points) to 69 s (6 atoms, 1,911 k-points) on 4 vCPUs (AMD EPYC), summing to 2.4 min.", "r²SCAN single point, 7 runs: from 19 s (12 atoms, 1,040 k-points) to 4.5 min (60 atoms, 49 k-points, cell with vacuum) on 16 vCPUs, summing to 10 min.", "Together these used 5.9 vCPU-hours.", "These runs were for 6 cuts of its faces together."]}}